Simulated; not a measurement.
{"formula": "Ti4MnIr", "space_group": "P4/mmm", "property": "magnetocrystalline anisotropy and orbital moments", "method": {"name": "r²SCAN with spin–orbit coupling, in the projected form, by second variation, summed by tetrahedra", "program": "dft", "known_error": "On 20 ferromagnetic metals in our tests, given their measured structures and orders, it had the measured easy direction for 16 and the anisotropy constant within a factor of two for 10, but another order can reverse its sign. r²SCAN has no unique form for spins that can tilt. On 60 random magnets with small cells, in the DFT code but with smearing, older PAW data and coarser k-meshes, the spin–orbit part in its multicollinear form, which we trust less, differed from the projected form's by a median of 21%, and had the other sign for 6. In the projected form, second variation came within 10% of self-consistent runs for 56 of the 58 of those that had both."}, "notes": ["With so heavy an element, second variation can be a third off a self-consistent result.", "The anisotropy is for 0 K, and includes the dipolar energy. We haven't tested the orbital moments against measurements.", "An element's sites are numbered as they come in the structure.", "The remaining notes are on the crystal's structure and ground state.", "r²SCAN can give a metal moments that are too large, or that the real one lacks, and can choose the wrong order."], "structure": {"cell": {"a": 3.062, "c": 9.619}, "sites": [["Ti", "2g", 0, 0, 0.3361], ["Ti", "2h", 0.5, 0.5, 0.1514], ["Mn", "1a", 0, 0, 0], ["Ir", "1d", 0.5, 0.5, 0.5]], "relaxed_in": "r²SCAN", "starting_structure": "a calculated one from the Alexandria database"}, "values": {"anisotropy_constant_MJ_per_m3": 0.041, "anisotropy_energy_meV_per_magnetic_atom": 0.023, "easy_axis": "c", "direction_is_clear_of_the_k_point_error": true, "orbital_moments_μB": {"spins along c": {"Ti2": -0.004, "Mn": 0.014}, "spins along a": {"Ti2": -0.003, "Mn": 0.014}}}, "ground_state": {"method": "r²SCAN", "program": "dft", "energy_above_hull_meV_per_atom": 69, "magnetic_order": "antiferromagnetic"}, "notes_on_the_results": {"notes": ["In the calculated order, spins are parallel out to 9.19 Å, and opposed in all of the Mn–Mn pairs at 9.62 Å and in none at 9.68 Å. The real crystal's pattern can be another.", "Spin–orbit coupling is added to the collinear state by second variation. In r²SCAN the spin moments within atomic spheres are Ti1 ±0.18, Ti2 ±0.39, Mn ±1.89 μB. The magnetic atoms are taken to be those of Mn.", "The easy axis is c. Spins at right angles to it, along a, cost 0.0232 meV per magnetic atom more, so K = 0.041 MJ/m³, to within about 0.010 from the k-points and how they are summed.", "In meV per magnetic atom, the energy along a less that along c is made of +0.052 from spin–orbit coupling in second variation with smearing, −0.011 from removing the smearing and −0.018 from the dipolar fields between the atoms (without a sample's shape). Half the change in each element's spin–orbit energy is Ti −0.001, Mn −0.002, Ir +0.051. That splits what two elements cause together equally between them, and would add up to the first part if second order were exact.", "Orbital moments are means over a site's atoms, projected on orthogonalised (Löwdin) atomic orbitals, in second variation, and positive where parallel to the atom's spin.", "The dipolar part is summed over the spin density of the run without spin–orbit coupling. It leaves out each atom's field on itself, taking an atom to be all the points that lie nearest to it. With touching spheres as the atoms, it would be −0.017 meV per magnetic atom, in place of −0.018.", "In its projected form, r²SCAN sees the spin density only along the direction that is being tested, so a tilt of the spins away from that direction has no exchange field.", "The finest k-mesh has 1,936 points. The directions' energies are summed on it by tetrahedra, which have no smearing but converge more slowly with the k-mesh. The density, the spin and orbital moments and the elements' shares have a Gaussian smearing of 0.1 eV. The PAW data and the cutoff, of 627 eV, are the defaults of the DFT code."]}, "run_times": {"this_property": ["r²SCAN single point (12 atoms, 242 k-points, spin-polarised): 47 s on 4 vCPUs (Intel Xeon).", "NumPy and SciPy, dipolar sum over the spin density: 10 s on 4 vCPUs (Intel Xeon).", "r²SCAN single point with force-theorem magnetic anisotropy, continued from the converged state, 2 runs (12 atoms, 242 k-points, spin-polarised): 2.4 min and 6.7 min (1,936-point k-mesh for the non-self-consistent bands) on 4 vCPUs (Intel Xeon).", "Together these used 40 vCPU-minutes."]}}